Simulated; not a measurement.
{"formula": "BaCa5Te6", "space_group": "C2/m", "property": "point defect", "of": {"defect": "Li on Ca's site", "site": ["Ca", "2d", 0, 0.5, 0.5]}, "method": {"name": "HSE06 supercell at one k-point, with the atoms held where r²SCAN+rVV10 left them after a search in PBEsol, and corrected for its size", "program": "VASP 6.6.1, with our DFT code for the band gap and the permittivities, and pydefect 0.10.1 for the correction", "known_error": "Only two deep acceptors' levels were checked, which were 0.06 and 0.13 eV deeper than measured; it binds localised holes less deeply than our study in r²SCAN, by up to 2 eV in the widest gaps."}, "notes": ["Only the nearest neighbours are listed, so longer bonds may be left out.", "A shallow level's depth isn't the hybrid's own, since the model takes its mass and permittivity from the study in r²SCAN.", "The remaining notes are on the crystal's structure and ground state.", "The gap in r²SCAN+rVV10 is typically 20 to 30% too narrow, by our tests.", "With spin–orbit coupling a gap in r²SCAN+rVV10 is usually too narrow, so it needn't be nearer the real one than the gap without."], "values": {"host_band_gap_eV": 2.26, "stable_charges": [0, -1], "further_charges_may_be_stable": true, "transition_levels": [{"charges": "0/-1", "above_valence_band_eV": 0.05, "below_conduction_band_eV": 2.21, "kind": "shallow acceptor"}]}, "structure": {"cell": {"a": 7.926, "b": 13.724, "c": 7.918, "beta": 109.57}, "sites": [["Ba", "2a", 0, 0, 0], ["Ca", "2d", 0, 0.5, 0.5], ["Ca", "4g", 0, 0.3323, 0], ["Ca", "4h", 0, 0.1632, 0.5], ["Te", "4i", 0.2622, 0, 0.7416], ["Te", "8j", 0.2391, 0.3257, 0.7414]], "relaxed_in": "r²SCAN+rVV10", "starting_structure": "a calculated one from the Alexandria database"}, "ground_state": {"method": "r²SCAN+rVV10", "program": "our DFT code", "energy_above_hull_meV_per_atom": 25, "magnetic_order": "none"}, "notes_on_the_results": {"notes": ["Charges from +1 to −1 were calculated, in a supercell of 48 atoms whose images lie 12.1 Å apart. There, at one mean-value k-point, away from Γ, VASP relaxed twelve defect structures with PBEsol, and then, with r²SCAN+rVV10, the best at each charge that the defect held. A relaxation stops, often at its first step in the second functional, once it is predicted to gain under 4 meV more in the first or 8 meV in the second, and that gain is counted. One that runs out of steps may have up to 50 meV left. The size correction (after Kumagai and Oba) uses a static permittivity of 11.7 to 12.0 by axis. Of three sites it is on the one that is lowest at a charge of −1, by 0.01 and 0.01 eV in PBEsol. Its other charges were started only there, and on another site its levels may differ.", "VASP then ran HSE06 on two of the defect's structures and on the perfect cell, with the atoms held. Those are the states that were stable in r²SCAN or might become so, and the hybrid hasn't tested any other charge. The valence-band top is the perfect cell's highest level, moved by r²SCAN's step from its k-point to the true top, and the gap of 2.3 eV is HSE06's by our DFT code. These values leave out spin–orbit coupling, which narrows the ground state's gap by 0.26 eV.", "As the Fermi level rises through the gap, the defect's charge goes from 0 to −1. (0/−1) is shallow: no deeper state of its hole was found, and a hydrogen-like model with a calculated band mass of 0.47 free-electron masses binds it by roughly 0.046 eV. No positive state was found to be stable in the gap (but no starting structure put a second hole into the first one's distortion).", "Counting from the valence-band top, the study from r²SCAN+rVV10's energies, in the same gap, has (0/−1) at 0.10 eV. That study's energy at a charge of 0 isn't plain r²SCAN's, whose self-interaction tends to spread a carrier. The trapped hole's energy is taken from its orbital, as calculated in the same structure without that carrier.", "At a charge of −1, it has 6 Te at 3.00 to 3.30 Å, where Ca had 6 Te at 3.10 to 3.25 Å."]}, "run_times": {"this_property": ["Our DFT code, r²SCAN single point, 2 runs (12 atoms): 14 s (3×3×3 k-mesh) and 36 s (96 k-points) on 4 vCPUs (AMD EPYC).", "Our DFT code, r²SCAN single point with band energies, 2 runs (12 atoms, 3×3×3 k-mesh): 14 s (bands at 52 k-points) and 16 s (bands at 80 k-points) on 16 vCPUs (AMD EPYC).", "Our DFT code, r²SCAN single point with band energies (12 atoms, 3×3×3 k-mesh, bands at 26 k-points): 26 s on 4 vCPUs (AMD EPYC).", "Our DFT code, HSE06 single point with band energies, 2 runs (12 atoms, 3×3×3 k-mesh): 2.3 min (bands at 1 k-point) and 3.0 min (bands at 3 k-points) on 16 vCPUs (Intel Xeon).", "Our DFT code, r²SCAN single point with band energies (12 atoms, 60 k-points, bands at 4 k-points): 8 s on 4 vCPUs (AMD EPYC).", "Our DFT code, r²SCAN DFPT Γ-point phonons, permittivity and Born charges with their ground state (12 atoms, 36 k-points, further k-points of its own for the field's response): 2.3 min on 16 vCPUs (Intel Xeon).", "pydefect, finite-size charge corrections, 17 runs: 1 to 2 s each on 4 vCPUs (AMD EPYC), summing to 33 s.", "Its runs, timed or not, include those on the perfect crystal, and the semilocal search for the defect's structures."]}}